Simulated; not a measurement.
{"formula": "La2O3", "space_group": "Ia-3", "property": "a dopant's or impurity's charge states, levels and formation energy", "of": {"defect": "B on O's site"}, "series": ["Guests on O's site in La2O3 (Ia-3)", "B on O's site in different crystals"], "results": {"r²SCAN": {"method": {"name": "r²SCAN supercell at one k-point, searched from several starting structures in PBEsol, corrected for its size, and set against HSE06's band edges, with the energies of the states that are stable or nearly so from a larger supercell of 160 atoms", "program": "VASP 6.6.1 for the supercells and the alignment of the band edges, and our DFT code for the host's permittivities, gap in HSE06 and competing phases, with our own scripts for the search, the relaxations and the size correction", "known_error": "As it's run here, against 16 measured levels of s and p elements on a site (12 in Si or Ge), this method was 0.09 eV off on average, or 7% of the gap (34% at worst), where guessing mid-gap is 31% off. That passed our mark. It gave no value for 2 more. The tests of the method as it's run here weren't blind: the calculation, and our rules for which values count, were refined after results on those cases had been seen, though nothing was fitted to them. Formation energies were checked only for 8 interstitial 3d metals in Si, and were 0.43 eV (16%) from measured ones on average, and mostly too low.", "formation_energies": "They are VASP's, all lowered by 0.22 eV, which is our DFT code's difference from it on single points at a charge of +4, each with its own elements. That is because VASP's PAW files here are lighter."}, "values": {"host_band_gap_in_HSE06_eV": 4.92, "stable_charges": [5, 4, 3, 2, 0, -1, -2, -3], "transition_levels": [{"charges": "+5/+4", "above_valence_band_eV": 2.45, "below_conduction_band_eV": 2.47}, {"charges": "+4/+3", "above_valence_band_eV": 3.21, "below_conduction_band_eV": 1.71}, {"charges": "+3/+2", "above_valence_band_eV": 3.33, "below_conduction_band_eV": 1.59}, {"charges": "+2/0", "above_valence_band_eV": 3.94, "below_conduction_band_eV": 0.98}, {"charges": "0/-1", "above_valence_band_eV": 4.16, "below_conduction_band_eV": 0.76}, {"charges": "-1/-2", "above_valence_band_eV": 4.54, "below_conduction_band_eV": 0.39}, {"charges": "-2/-3", "above_valence_band_eV": 4.75, "below_conduction_band_eV": 0.17}], "formation_energy_with_fermi_level_at_valence_band_top_eV": {"+5": -13.95, "+4": -11.5, "+3": -8.29, "+2": -4.96, "+1": -0.89, "0": 2.93, "-1": 7.09, "-2": 11.63, "-3": 16.38}, "formation_energy_with_fermi_level_in_mid_gap_eV": -1.65, "growth_for_these_energies": {"favours_the_defect": "most", "chemical_potentials_from_elements_at_0_K_eV": {"B": -0.77, "O": -6.12}, "in_equilibrium_with": ["elemental La", "solid LaB₄ from the Materials Project"]}, "unpaired_electrons": {"+5": 0, "+4": 1, "+3": 0, "+2": 1, "0": 1, "-1": 0, "-2": 1, "-3": 0}, "capture_of_a_carrier": {"charge_before": 5, "captures": "electron", "zero_phonon_line_eV": 2.47, "relaxation_energy_eV": 0.78, "mean_phonon_energy_meV": 46, "huang_rhys_factor": 17.1, "classical_barrier_to_nonradiative_capture_eV": 0.92, "emission_peak_if_radiative_eV": 1.69, "emission_width_at_300_K_eV": 0.53}}, "bader_charges": {"method": "Bader's partition of r²SCAN's density in our DFT code, on VASP's structures and spins, in units of e. They are usually much smaller than formal charges.", "doubt": "For this defect, or for many in silicon, our DFT code warned of the partition, or left some electrons in basins without a nucleus. So all these charges may be far off.", "by_the_cell's_charge": {"+5": {"guest": 2.39, "atom_that_it_replaces": -1.4, "nearest_neighbours": [{"element": "O", "count": 3, "mean_charge": -1.57, "in_the_perfect_crystal": -1.4}]}, "+4": {"guest": 2.38, "atom_that_it_replaces": -1.4, "nearest_neighbours": [{"element": "O", "count": 3, "mean_charge": -1.58, "in_the_perfect_crystal": -1.4}]}, "+3": {"guest": 1.06, "atom_that_it_replaces": -1.4, "nearest_neighbours": [{"element": "O", "count": 2, "mean_charge": -1.58, "in_the_perfect_crystal": -1.4}]}, "+2": {"guest": 1.04, "atom_that_it_replaces": -1.4, "nearest_neighbours": [{"element": "O", "count": 2, "mean_charge": -1.58, "in_the_perfect_crystal": -1.4}]}, "0": {"guest": -0.51, "atom_that_it_replaces": -1.4, "nearest_neighbours": [{"element": "O", "count": 1, "mean_charge": -1.62, "in_the_perfect_crystal": -1.4}]}, "−1": {"guest": -0.94, "atom_that_it_replaces": -1.4, "nearest_neighbours": [{"element": "O", "count": 1, "mean_charge": -1.55, "in_the_perfect_crystal": -1.4}]}, "−2": {"guest": -1.71, "atom_that_it_replaces": -1.4, "nearest_neighbours": [{"element": "La", "count": 4, "mean_charge": 1.89, "in_the_perfect_crystal": 2.1}]}, "−3": {"guest": -1.94, "atom_that_it_replaces": -1.4, "nearest_neighbours": [{"element": "La", "count": 4, "mean_charge": 1.82, "in_the_perfect_crystal": 2.1}]}}}, "second_code": {"method": "Our DFT code repeated the stable states in r²SCAN as single points on VASP's structures and spins, with its own PAW files and its own energies of the elements. It then searched each for a lower electronic state, with the spin free and the atoms held. The structures, the band edges, any change in a larger supercell and any hydrogen-like estimate are taken from the first calculation, so those aren't checked.", "levels_above_valence_band": {"(+5/+4)": {"VASP_eV": 2.45, "dft_eV": 2.46, "difference_as_percent_of_the_gap": 0.1}, "(+4/+3)": {"VASP_eV": 3.21, "dft_eV": 3.25, "difference_as_percent_of_the_gap": 0.9}, "(+3/+2)": {"VASP_eV": 3.33, "dft_eV": 3.33, "difference_as_percent_of_the_gap": 0.0}, "(+2/0)": {"VASP_eV": 3.94, "dft_eV": 3.96, "difference_as_percent_of_the_gap": 0.3}, "(0/−1)": {"VASP_eV": 4.16, "dft_eV": 4.15, "difference_as_percent_of_the_gap": -0.2}, "(−1/−2)": {"VASP_eV": 4.54, "dft_eV": 4.54, "difference_as_percent_of_the_gap": 0.1}, "(−2/−3)": {"VASP_eV": 4.75, "dft_eV": 4.72, "difference_as_percent_of_the_gap": -0.6}}, "formation_energy_from_the_elements_in_mid_gap": {"VASP_eV": 3.92, "dft_eV": 3.69, "difference_as_percent": -5.7}, "search_by_charge": {"+5": "It found no state more than 0.05 eV lower.", "+4": "It found no state more than 0.05 eV lower.", "+3": "It found no state more than 0.05 eV lower.", "+2": "It found no state more than 0.05 eV lower.", "0": "It found no state more than 0.05 eV lower.", "−1": "It found no state more than 0.05 eV lower.", "−2": "It found no state more than 0.05 eV lower.", "−3": "It found no state more than 0.05 eV lower."}}, "g0w0": {"method": "Our DFT code ran G₀W₀ from r²SCAN, without spin–orbit coupling, on the host's own cell, with a k-mesh of 2×2×2, and on the defect's closed shells, with the supercell's 80 sites and one k-point. A closed shell's quasiparticle gives the level with the atoms held, and our own code corrects that for the cell's size, taking its charge as a point. VASP's energy of the relaxation that follows is added where an electron leaves, and subtracted where one arrives. A level that takes several electrons at once is the mean of its steps. These levels weren't converged in the cell's size or checked against measurements, and a d or f level can depend strongly on the functional from which G₀W₀ starts.", "host's_gap_eV": 5.26, "levels": {"(+5/+4)": {"r²SCAN's_level_as_percent_of_HSE06's_gap": 50, "G₀W₀'s_level_above_its_valence_band_eV": 2.7, "as_percent_of_its_gap": 51, "steps": [{"from_charge": 5, "to_charge": 4, "G₀W₀'s_level_with_the_atoms_held_eV": 3.58, "r²SCAN's_relaxation_energy_eV": 0.78, "change_in_a_larger_supercell_eV": -0.09}]}, "(+4/+3)": {"r²SCAN's_level_as_percent_of_HSE06's_gap": 65, "G₀W₀'s_level_above_its_valence_band_eV": 3.35, "as_percent_of_its_gap": 64, "steps": [{"from_charge": 3, "to_charge": 4, "G₀W₀'s_level_with_the_atoms_held_eV": 1.04, "r²SCAN's_relaxation_energy_eV": 2.37, "change_in_a_larger_supercell_eV": -0.07}]}, "(+3/+2)": {"r²SCAN's_level_as_percent_of_HSE06's_gap": 68, "G₀W₀'s_level_above_its_valence_band_eV": 3.6, "as_percent_of_its_gap": 69, "steps": [{"from_charge": 3, "to_charge": 2, "G₀W₀'s_level_with_the_atoms_held_eV": 4.35, "r²SCAN's_relaxation_energy_eV": 0.7, "change_in_a_larger_supercell_eV": -0.05}]}, "(0/−1)": {"r²SCAN's_level_as_percent_of_HSE06's_gap": 84, "G₀W₀'s_level_above_its_valence_band_eV": 4.4, "as_percent_of_its_gap": 84, "steps": [{"from_charge": -1, "to_charge": 0, "G₀W₀'s_level_with_the_atoms_held_eV": 3.73, "r²SCAN's_relaxation_energy_eV": 0.64, "change_in_a_larger_supercell_eV": 0.03}]}, "(−2/−3)": {"r²SCAN's_level_as_percent_of_HSE06's_gap": 96, "G₀W₀'s_level_above_its_valence_band_eV": 5.04, "as_percent_of_its_gap": 96, "steps": [{"from_charge": -3, "to_charge": -2, "G₀W₀'s_level_with_the_atoms_held_eV": 4.44, "r²SCAN's_relaxation_energy_eV": 0.55, "change_in_a_larger_supercell_eV": 0.04}]}}}}, "HSE06": {"method": {"name": "HSE06 supercell at one k-point, with the atoms relaxed from where r²SCAN left them after a search in PBEsol, and also from where the other hybrid did, and corrected for its size, with r²SCAN's changes of energy in a larger supercell of 160 atoms", "program": "Our DFT code, after the semilocal runs in VASP 6.6.1, with our own scripts for the search, the relaxations and the size correction", "known_error": "As it's run here, against 18 measured levels of s and p elements on a site (13 in Si or Ge), this method was 0.08 eV off on average, or 9% of the gap (36% at worst), and mostly too high, where guessing mid-gap is 32% off. That passed our mark. The tests of the method as it's run here weren't blind: the calculation, and our rules for which values count, were refined after results on those cases had been seen, though nothing was fitted to them."}, "values": {"host_band_gap_eV": 4.94, "stable_charges": [5, 4, 2, 1, 0, -1, -2, -3], "further_charges_may_be_stable": true, "transition_levels": [{"charges": "+5/+4", "above_valence_band_eV": 2.54, "below_conduction_band_eV": 2.4}, {"charges": "+4/+2", "above_valence_band_eV": 3.43, "below_conduction_band_eV": 1.52}, {"charges": "+2/+1", "above_valence_band_eV": 4.1, "below_conduction_band_eV": 0.84}, {"charges": "+1/0", "above_valence_band_eV": 4.12, "below_conduction_band_eV": 0.83}, {"charges": "0/-1", "above_valence_band_eV": 4.19, "below_conduction_band_eV": 0.75}, {"charges": "-1/-2", "above_valence_band_eV": 4.73, "below_conduction_band_eV": 0.21}, {"charges": "-2/-3", "above_valence_band_eV": 4.77, "below_conduction_band_eV": 0.18}], "capture_of_a_carrier": {"charge_before": 4, "captures": "hole", "zero_phonon_line_eV": 2.54, "relaxation_energy_eV": 0.72, "mean_phonon_energy_meV": 50, "huang_rhys_factor": 14.5, "classical_barrier_to_nonradiative_capture_eV": 1.16, "emission_peak_if_radiative_eV": 1.83, "emission_width_at_300_K_eV": 0.52}}}, "DD-RSH-CAM": {"method": {"name": "DD-RSH-CAM supercell at one k-point, with the atoms relaxed from where r²SCAN left them after a search in PBEsol, and also from where the other hybrid did, and corrected for its size, with r²SCAN's changes of energy in a larger supercell of 160 atoms", "program": "Our DFT code, after the semilocal runs in VASP 6.6.1, with our own scripts for the search, the relaxations and the size correction", "known_error": "As it's run here, against 16 measured levels of s and p elements on a site (13 in Si or Ge), this method was 0.10 eV off on average, or 10% of the gap (42% at worst), and mostly too high, where guessing mid-gap is 31% off. That passed our mark. It gave no value for 2 more. The tests of the method as it's run here weren't blind: the calculation, and our rules for which values count, were refined after results on those cases had been seen, though nothing was fitted to them."}, "values": {"host_band_gap_eV": 6.22, "stable_charges": [5, 4, 2, 1, -1, -2, -3], "further_charges_may_be_stable": true, "transition_levels": [{"charges": "+5/+4", "above_valence_band_eV": 3.38, "below_conduction_band_eV": 2.84}, {"charges": "+4/+2", "above_valence_band_eV": 4.47, "below_conduction_band_eV": 1.74}, {"charges": "+2/+1", "above_valence_band_eV": 4.99, "below_conduction_band_eV": 1.23}, {"charges": "+1/-1", "above_valence_band_eV": 5.25, "below_conduction_band_eV": 0.97}, {"charges": "-1/-2", "above_valence_band_eV": 5.72, "below_conduction_band_eV": 0.5}, {"charges": "-2/-3", "above_valence_band_eV": 5.73, "below_conduction_band_eV": 0.49}], "capture_of_a_carrier": {"charge_before": 4, "captures": "hole", "zero_phonon_line_eV": 3.38, "relaxation_energy_eV": 0.76, "mean_phonon_energy_meV": 51, "huang_rhys_factor": 14.9, "classical_barrier_to_nonradiative_capture_eV": 2.26, "emission_peak_if_radiative_eV": 2.62, "emission_width_at_300_K_eV": 0.53}}}}, "agreement": "The functionals r²SCAN, HSE06 and DD-RSH-CAM agree that this defect can turn positive (a donor level) or negative (an acceptor level), but not on its charges: in r²SCAN it is stable at a charge of +5, +4, +3, +2, 0, −1, −2 and −3; in HSE06 at +5, +4, +2, +1, 0, −1, −2 and −3; in DD-RSH-CAM at +5, +4, +2, +1, −1, −2 and −3. A level counts here however deep it is, and needn't dope the crystal. Further charges may be stable in HSE06 and DD-RSH-CAM. Of the levels that can be compared, (−2/−3) differs most: r²SCAN, HSE06 and DD-RSH-CAM put it 97%, 97% and 92% of the way up their gaps, and differ by 5% of the gap. These results aren't independent: the hybrids start from r²SCAN's structures and spins, or from each other's, and try no other charge, and r²SCAN takes HSE06's band edges. At a charge of +1 their spins differ, with a net moment of 2 μB in r²SCAN, 0 μB in HSE06 and 0 μB in DD-RSH-CAM.", "formation_energy_from_the_elements_in_mid_gap": {"about": "The guest comes from its element at 0 K, and any atom that it replaces returns to its own, so no compound limits their chemical potentials. The Fermi level is in the middle of HSE06's gap, and each method has its own lowest charge there. The elements have r²SCAN's structures and magnetic orders in each method, but for weak moments and moves worth under 0.05 eV, and any change that r²SCAN found in a larger supercell is added in each. Unless it's noted otherwise, the r²SCAN and rev-vdW-DF2 values are VASP's, shifted by our DFT code's difference from it on single points in r²SCAN. The HSE06 value comes from the same code and supercells as its levels, with no dispersion forces. The rev-vdW-DF2 value comes from single points in VASP on r²SCAN's structures and spins, at each charge within 0.5 eV of the lowest in r²SCAN. HSE06's and rev-vdW-DF2's formation energies haven't been checked against measurements. The charge in mid-gap is +4 in r²SCAN, +5 in HSE06, +4 in rev-vdW-DF2. The shift of VASP's values is 0.22 eV downwards.", "r²SCAN": {"program": "VASP, shifted towards our DFT code", "charge": 4, "energy_eV": 3.69}, "HSE06": {"program": "our DFT code", "charge": 5, "energy_eV": 3.0, "by_charge_with_fermi_level_at_valence_band_top_eV": {"+5": -9.36, "+4": -6.82, "+2": 0.04, "+1": 4.14, "0": 8.26, "−1": 12.45, "−2": 17.18, "−3": 21.95}}, "rev-vdW-DF2": {"program": "VASP, shifted towards our DFT code", "charge": 4, "energy_eV": 4.45}, "agreement": {"on_the_sign": "they agree", "spread_eV": 1.45, "spread_as_percent_of_the_mean_size": 39}}, "explaining_quantities": {"about": "These are for the first supercell, and the charges that came out stable, except those whose energy is only an estimate. Each functional relaxes from the last one's structure, and stops once it's predicted to gain under 8 meV more (16 in r²SCAN, after its first step), so distances may be a few hundredths of an Å off its own minimum, or still the last one's. One k-point can split bonds that should be equal, by as much as 6% for a soft centre in a narrow gap, and so a splitting of that size doesn't show a real distortion. A guest's move off its site may be false too. Orbitals are Kohn–Sham ones at the supercell's one k-point, which misses the band edges, and count from that functional's own valence-band top with no correction for the cell's charge, so they aren't transition levels. The nearest atoms needn't all be bonded.", "host_band_edges_on_r²SCAN's_structure_with_the_mean_potentials_aligned": {"r²SCAN": {"valence_band_top_eV": 0.0, "conduction_band_bottom_eV": 3.9}, "HSE06": {"valence_band_top_eV": -0.68, "conduction_band_bottom_eV": 4.25}}, "host_static_permittivity_in_r²SCAN_principal_values": [17.3, 17.3, 17.3], "r²SCAN": {"moments_and_shares": "within VASP's atomic spheres", "nearest_atoms_of_the_replaced_atom_Å": {"La": [2.42, 2.42, 2.45, 2.5]}, "by_charge": {"+5": {"nearest_atoms_Å": {"O": [1.38, 1.39, 1.4], "La": [2.91]}, "guest_off_its_site_Å": 3.02, "largest_move_of_a_host_atom_Å": 1.04, "the_cell's_moment_μB": 0, "highest_filled_orbital": {"eV": -0.12, "percent_on_the_guest": 0}, "lowest_empty_orbital": {"eV": 3.11, "percent_on_the_guest": 0}}, "+4": {"nearest_atoms_Å": {"O": [1.39, 1.39, 1.39], "La": [2.87]}, "guest_off_its_site_Å": 3.13, "largest_move_of_a_host_atom_Å": 1.05, "the_cell's_moment_μB": 1, "moment_on_the_guest_μB": 0.0, "highest_filled_orbital": {"eV": 2.47, "percent_on_the_guest": 0}, "lowest_empty_orbital": {"eV": 3.58, "percent_on_the_guest": 0}}, "+3": {"nearest_atoms_Å": {"O": [1.38, 1.39], "La": [2.81, 2.84]}, "guest_off_its_site_Å": 2.44, "largest_move_of_a_host_atom_Å": 0.6, "the_cell's_moment_μB": 0, "highest_filled_orbital": {"eV": 1.38, "percent_on_the_guest": 35}, "lowest_empty_orbital": {"eV": 3.52, "percent_on_the_guest": 3}}, "+2": {"nearest_atoms_Å": {"O": [1.39, 1.4], "La": [2.79, 2.83]}, "guest_off_its_site_Å": 2.51, "largest_move_of_a_host_atom_Å": 0.57, "the_cell's_moment_μB": 1, "moment_on_the_guest_μB": 0.01, "highest_filled_orbital": {"eV": 2.88, "percent_on_the_guest": 4}, "lowest_empty_orbital": {"eV": 3.91, "percent_on_the_guest": 1}}, "0": {"nearest_atoms_Å": {"O": [1.44], "La": [2.68, 2.87, 2.87]}, "guest_off_its_site_Å": 1.93, "largest_move_of_a_host_atom_Å": 0.36, "the_cell's_moment_μB": 1, "moment_on_the_guest_μB": 0.2, "highest_filled_orbital": {"eV": 2.96, "percent_on_the_guest": 26}, "lowest_empty_orbital": {"eV": 3.75, "percent_on_the_guest": 19}}, "-1": {"nearest_atoms_Å": {"O": [1.55], "La": [2.6, 2.78, 2.79]}, "guest_off_its_site_Å": 1.92, "largest_move_of_a_host_atom_Å": 0.32, "the_cell's_moment_μB": 0, "highest_filled_orbital": {"eV": 3.08, "percent_on_the_guest": 28}, "lowest_empty_orbital": {"eV": 4.15, "percent_on_the_guest": 1}}, "-2": {"nearest_atoms_Å": {"La": [2.43, 2.53, 2.53, 2.84]}, "guest_off_its_site_Å": 0.44, "largest_move_of_a_host_atom_Å": 0.27, "the_cell's_moment_μB": 1, "moment_on_the_guest_μB": 0.27, "highest_filled_orbital": {"eV": 2.94, "percent_on_the_guest": 35}, "lowest_empty_orbital": {"eV": 3.92, "percent_on_the_guest": 21}}, "-3": {"nearest_atoms_Å": {"La": [2.45, 2.49, 2.51, 2.72]}, "guest_off_its_site_Å": 0.39, "largest_move_of_a_host_atom_Å": 0.27, "the_cell's_moment_μB": 0, "highest_filled_orbital": {"eV": 3.35, "percent_on_the_guest": 32}, "lowest_empty_orbital": {"eV": 4.17, "percent_on_the_guest": 1}}}}, "HSE06": {"moments_and_shares": "Hirshfeld's and Voronoi's, in our DFT code", "nearest_atoms_of_the_replaced_atom_Å": {"La": [2.42, 2.43, 2.45, 2.5]}, "by_charge": {"+5": {"nearest_atoms_Å": {"O": [1.38, 1.39, 1.39], "La": [2.9]}, "guest_off_its_site_Å": 3.02, "largest_move_of_a_host_atom_Å": 1.05, "the_cell's_moment_μB": 0, "highest_filled_orbital": {"eV": -0.12, "percent_on_the_guest": 0}, "lowest_empty_orbital": {"eV": 4.16, "percent_on_the_guest": 0}}, "+4": {"nearest_atoms_Å": {"O": [1.38, 1.39, 1.39], "La": [2.87]}, "guest_off_its_site_Å": 3.14, "largest_move_of_a_host_atom_Å": 1.05, "the_cell's_moment_μB": 1, "moment_on_the_guest_μB": 0.01, "highest_filled_orbital": {"eV": 3.0, "percent_on_the_guest": 0}, "lowest_empty_orbital": {"eV": 4.5, "percent_on_the_guest": 0}}, "+2": {"nearest_atoms_Å": {"O": [1.39, 1.4], "La": [2.79, 2.82]}, "guest_off_its_site_Å": 2.51, "largest_move_of_a_host_atom_Å": 0.57, "the_cell's_moment_μB": 1, "moment_on_the_guest_μB": 0.01, "highest_filled_orbital": {"eV": 3.42, "percent_on_the_guest": 4}, "lowest_empty_orbital": {"eV": 4.87, "percent_on_the_guest": 2}}, "+1": {"nearest_atoms_Å": {"O": [1.39, 1.4], "La": [2.79, 2.82]}, "guest_off_its_site_Å": 2.51, "largest_move_of_a_host_atom_Å": 0.58, "the_cell's_moment_μB": 0, "highest_filled_orbital": {"eV": 3.84, "percent_on_the_guest": 0}, "lowest_empty_orbital": {"eV": 5.09, "percent_on_the_guest": 4}}, "0": {"nearest_atoms_Å": {"O": [1.44], "La": [2.67, 2.86, 2.87]}, "guest_off_its_site_Å": 1.93, "largest_move_of_a_host_atom_Å": 0.33, "the_cell's_moment_μB": 1, "moment_on_the_guest_μB": 0.34, "highest_filled_orbital": {"eV": 3.44, "percent_on_the_guest": 38}, "lowest_empty_orbital": {"eV": 4.67, "percent_on_the_guest": 32}}, "-1": {"nearest_atoms_Å": {"O": [1.55], "La": [2.6, 2.78, 2.79]}, "guest_off_its_site_Å": 1.92, "largest_move_of_a_host_atom_Å": 0.32, "the_cell's_moment_μB": 0, "highest_filled_orbital": {"eV": 3.52, "percent_on_the_guest": 42}, "lowest_empty_orbital": {"eV": 5.15, "percent_on_the_guest": 7}}, "-2": {"nearest_atoms_Å": {"La": [2.43, 2.52, 2.53, 2.84]}, "guest_off_its_site_Å": 0.44, "largest_move_of_a_host_atom_Å": 0.27, "the_cell's_moment_μB": 1, "moment_on_the_guest_μB": 0.41, "highest_filled_orbital": {"eV": 3.37, "percent_on_the_guest": 51}, "lowest_empty_orbital": {"eV": 4.83, "percent_on_the_guest": 34}}, "-3": {"nearest_atoms_Å": {"La": [2.44, 2.48, 2.49, 2.72]}, "guest_off_its_site_Å": 0.4, "largest_move_of_a_host_atom_Å": 0.27, "the_cell's_moment_μB": 0, "highest_filled_orbital": {"eV": 3.78, "percent_on_the_guest": 46}, "lowest_empty_orbital": {"eV": 5.21, "percent_on_the_guest": 1}}}}, "DD-RSH-CAM": {"moments_and_shares": "Hirshfeld's and Voronoi's, in our DFT code", "nearest_atoms_of_the_replaced_atom_Å": {"La": [2.41, 2.43, 2.45, 2.49]}, "by_charge": {"+5": {"nearest_atoms_Å": {"O": [1.37, 1.38, 1.38], "La": [2.9]}, "guest_off_its_site_Å": 3.01, "largest_move_of_a_host_atom_Å": 1.07, "the_cell's_moment_μB": 0, "highest_filled_orbital": {"eV": -0.13, "percent_on_the_guest": 0}, "lowest_empty_orbital": {"eV": 5.41, "percent_on_the_guest": 0}}, "+4": {"nearest_atoms_Å": {"O": [1.37, 1.37, 1.37], "La": [2.87]}, "guest_off_its_site_Å": 3.13, "largest_move_of_a_host_atom_Å": 1.07, "the_cell's_moment_μB": 1, "moment_on_the_guest_μB": 0.01, "highest_filled_orbital": {"eV": 3.46, "percent_on_the_guest": 0}, "lowest_empty_orbital": {"eV": 5.72, "percent_on_the_guest": 0}}, "+2": {"nearest_atoms_Å": {"O": [1.38, 1.39], "La": [2.8, 2.82]}, "guest_off_its_site_Å": 2.51, "largest_move_of_a_host_atom_Å": 0.59, "the_cell's_moment_μB": 1, "moment_on_the_guest_μB": 0.01, "highest_filled_orbital": {"eV": 3.94, "percent_on_the_guest": 4}, "lowest_empty_orbital": {"eV": 6.14, "percent_on_the_guest": 2}}, "+1": {"nearest_atoms_Å": {"O": [1.38, 1.39], "La": [2.8, 2.82]}, "guest_off_its_site_Å": 2.51, "largest_move_of_a_host_atom_Å": 0.59, "the_cell's_moment_μB": 0, "highest_filled_orbital": {"eV": 4.31, "percent_on_the_guest": 0}, "lowest_empty_orbital": {"eV": 6.37, "percent_on_the_guest": 2}}, "-1": {"nearest_atoms_Å": {"O": [1.55], "La": [2.61, 2.77, 2.8]}, "guest_off_its_site_Å": 1.93, "largest_move_of_a_host_atom_Å": 0.32, "the_cell's_moment_μB": 0, "highest_filled_orbital": {"eV": 4.03, "percent_on_the_guest": 43}, "lowest_empty_orbital": {"eV": 6.44, "percent_on_the_guest": 6}}, "-2": {"nearest_atoms_Å": {"La": [2.45, 2.53, 2.54, 2.85]}, "guest_off_its_site_Å": 0.46, "largest_move_of_a_host_atom_Å": 0.27, "the_cell's_moment_μB": 1, "moment_on_the_guest_μB": 0.43, "highest_filled_orbital": {"eV": 3.9, "percent_on_the_guest": 52}, "lowest_empty_orbital": {"eV": 6.18, "percent_on_the_guest": 31}}, "-3": {"nearest_atoms_Å": {"La": [2.44, 2.49, 2.5, 2.74]}, "guest_off_its_site_Å": 0.43, "largest_move_of_a_host_atom_Å": 0.27, "the_cell's_moment_μB": 0, "highest_filled_orbital": {"eV": 4.29, "percent_on_the_guest": 47}, "lowest_empty_orbital": {"eV": 6.5, "percent_on_the_guest": 1}}}}}, "structure": {"host": {"relaxed_in": "r²SCAN", "relaxed_by": "our DFT code", "cell": {"a": 11.379}, "sites": [["La", "8a", 0, 0, 0], ["La", "24d", 0.2789, 0, 0.25], ["O", "48e", 0.102, 0.1393, 0.6285]], "starting_structure": "a calculated one from the Materials Project"}, "defect_in_r²SCAN": {"supercell_vectors_Å": [[0.0, 0.0, -11.379], [0.0, 11.379, 0.0], [11.379, 0.0, 0.0]], "the_16_nearest_atoms_from_the_guest_by_charge_Å": {"+5": [["O", 0.65, -0.59, -1.07], ["O", -1.11, -0.61, 0.57], ["O", 0.56, 1.1, 0.65], ["La", -0.19, -2.88, -0.37], ["La", -0.42, 0.46, 2.84], ["O", -1.56, 1.72, -1.77], ["La", 2.88, 0.6, -0.49], ["La", -0.01, 3.21, -0.63], ["O", 1.55, 2.18, -1.92], ["La", -3.22, 0.46, -0.51], ["La", 0.08, 0.61, -3.31], ["O", 1.25, -0.62, 3.83], ["O", 3.82, -1.0, 1.04], ["O", 1.51, -3.65, 1.09], ["O", -1.79, -1.07, 3.83], ["O", -1.56, -3.95, 1.21]], "+4": [["O", 0.62, -0.59, -1.09], ["O", -1.13, -0.58, 0.56], ["O", 0.61, 1.06, 0.66], ["La", -0.27, -2.84, -0.37], ["La", -0.56, 0.6, 2.81], ["La", 2.83, 0.69, -0.49], ["O", -1.65, 1.77, -1.85], ["O", 1.46, 2.22, -1.88], ["La", -0.17, 3.23, -0.53], ["La", -3.25, 0.57, -0.47], ["La", 0.01, 0.68, -3.29], ["O", 3.76, -0.93, 1.04], ["O", 1.14, -0.51, 3.81], ["O", 1.44, -3.59, 1.1], ["O", -1.89, -0.97, 3.82], ["O", -1.64, -3.9, 1.24]], "+3": [["O", -0.56, 0.48, 1.17], ["O", -0.57, -1.15, -0.55], ["La", 0.77, -0.49, -2.66], ["La", 0.73, 2.64, 0.75], ["La", -2.79, -0.4, 0.41], ["O", 2.29, -1.83, -1.3], ["O", 2.29, 1.12, 2.0], ["O", 1.88, -1.99, 1.8], ["La", 3.25, -0.45, 0.44], ["La", 0.76, -3.29, 0.11], ["La", 0.77, -0.4, 3.29], ["O", -0.84, 1.03, -3.66], ["O", -3.52, 1.07, -1.31], ["O", -0.37, 3.76, -1.0], ["La", -2.12, 2.75, -2.43], ["O", -0.85, 3.75, 2.03]], "+2": [["O", -0.57, 0.5, 1.16], ["O", -0.59, -1.15, -0.56], ["La", 0.81, -0.35, -2.65], ["La", -2.78, -0.35, 0.35], ["La", 0.79, 2.65, 0.64], ["O", 1.91, -1.92, 1.74], ["O", 2.33, -1.76, -1.36], ["O", 2.3, 1.17, 1.99], ["La", 3.26, -0.33, 0.35], ["La", 0.8, -3.23, 0.06], ["La", 0.8, -0.34, 3.23], ["O", -3.46, 1.13, -1.37], ["O", -0.81, 1.12, -3.71], ["O", -0.42, 3.82, -1.05], ["La", -2.09, 2.82, -2.5], ["O", -3.8, 1.28, 1.73]], "0": [["O", -0.85, 0.96, 0.67], ["La", 0.1, -0.08, 2.68], ["La", -2.71, 0.18, -0.9], ["La", 0.22, 2.72, -0.9], ["La", -0.05, -2.8, -0.88], ["La", 2.88, -0.3, -0.88], ["O", -1.71, -1.53, -2.2], ["O", 1.88, 1.4, -2.18], ["O", -1.35, 1.67, -2.46], ["La", 0.09, -0.06, -3.31], ["O", 1.54, -1.78, -2.4], ["O", -1.39, -1.81, 3.35], ["O", 1.59, 1.67, 3.35], ["La", -2.38, 2.76, 1.98], ["O", -1.54, 1.35, 3.73], ["O", -4.03, -1.46, 0.3]], "-1": [["O", -0.91, 1.07, 0.66], ["La", 0.09, -0.07, 2.6], ["La", -2.64, 0.17, -0.88], ["La", 0.25, 2.64, -0.88], ["La", -0.06, -2.74, -0.89], ["La", 2.86, -0.27, -0.89], ["O", -1.69, -1.53, -2.25], ["O", 1.93, 1.39, -2.24], ["O", -1.34, 1.68, -2.49], ["La", 0.1, -0.05, -3.33], ["O", 1.56, -1.76, -2.43], ["O", -1.39, -1.82, 3.35], ["O", 1.6, 1.7, 3.33], ["La", -2.37, 2.78, 1.94], ["O", -1.55, 1.36, 3.71], ["O", 1.74, -1.47, 3.63]], "-2": [["La", -1.02, 1.01, 1.97], ["La", 1.99, 0.68, -1.41], ["La", -0.92, -1.92, -1.37], ["La", 1.54, -1.84, 1.51], ["O", 0.56, -0.77, -3.02], ["O", -2.26, 2.35, 0.3], ["O", 0.63, -0.43, 3.29], ["O", 3.34, -0.79, 0.28], ["O", 0.67, -3.39, -0.14], ["O", 0.72, 2.37, -2.58], ["O", -2.61, -0.49, -2.57], ["O", -2.47, -0.78, 2.9], ["La", -0.86, 3.62, -1.19], ["O", -2.41, -3.13, 0.26], ["O", 3.22, 2.32, -0.16], ["O", 0.53, 2.71, 2.9]], "-3": [["La", 1.86, 0.7, -1.42], ["La", -1.11, 1.02, 1.99], ["La", -1.0, -1.86, -1.35], ["La", 1.44, -1.78, 1.48], ["O", 0.45, -0.77, -3.11], ["O", -2.36, 2.36, 0.32], ["O", 3.28, -0.79, 0.29], ["O", 0.51, -0.41, 3.36], ["O", 0.56, -3.38, -0.14], ["O", 0.6, 2.4, -2.58], ["O", -2.73, -0.47, -2.55], ["La", -0.95, 3.62, -1.16], ["O", 3.16, 2.35, -0.12], ["O", -2.58, -0.77, 2.92], ["La", -1.03, 0.93, -3.77], ["O", 0.42, 2.73, 2.93]]}}}, "notes": {"on all the methods": ["Charges from +5 to −3 were calculated, in a supercell of 80 atoms whose images lie 11.4 Å apart. There, at one mean-value k-point, away from Γ, VASP relaxed 187 defect structures with PBEsol, and then, with r²SCAN, the best at each charge that the defect held. A relaxation stops, often at its first step in the second functional, once it is predicted to gain under 4 meV more in the first or 8 meV in the second (16 after its first step), and that gain is counted. One that runs out of steps may have up to 50 meV left. The size correction (after Kumagai and Oba) uses a static permittivity of 17.3. Of the structures in PBEsol, 92 began from random distortions, at charges of +5, +4, +3, +2, +1, 0, −1, −2 and −3, and one of these came to no usable end. Where PBEsol left other forms near the best there, the lowest few were relaxed in r²SCAN too. Last, 15 in PBEsol began from the best structure of a nearby charge. That stage found no clearly lower state that is counted. Since the first supercell's size can decide between close structures, two more of them, at charges of +5 and +4, were relaxed in r²SCAN in a larger one too. No clearly lower state came of that.", "Only the nearest neighbours are listed, so longer bonds may be left out.", "Every value leaves out spin–orbit coupling, which in r²SCAN hardly changes the host's gap.", "The host was relaxed with its symmetry kept. On a coarser k-mesh that both codes took, VASP's gap with the supercell's PAW files differs from our DFT code's in HSE06 by +0.018 eV (+0.4%), and in DD-RSH-CAM by −0.001 eV (+0.0%).", "DD-RSH-CAM's share of exact exchange comes from the electronic permittivity in r²SCAN, and wasn't made self-consistent. Fitted to the screening in the random-phase approximation on r²SCAN's bands, its inverse range is 1.35 Å⁻¹.", "The search can still miss a lower structure. In 91 settled defects of a random sample, twelve further random starting structures at each charge that they held lowered the least energy at some Fermi level by over 0.1 eV in 11, in r²SCAN's first supercell. The median of those falls was 0.4 eV (17% of the gap), and the largest 1.9 eV. Counting unstable charges too, 27 of 424 states fell by over 0.1 eV. This record's values include no such further random structures.", "To scale any error here, 0.1 eV is 2% of this crystal's gap in HSE06. The tests and other runs of ours that the methods' notes cite mostly used earlier builds of the programs."], "on r²SCAN": ["Aligned by the mean electrostatic potential, HSE06's valence-band top lies 0.67 eV below r²SCAN's, and its conduction-band bottom 0.35 eV above r²SCAN's, whose gap is 3.90 eV with the supercell's settings. Unless it is said below, a deep level stays put while those edges move, so its depth changes by that edge's shift.", "With r²SCAN, VASP also relaxed the states that are stable or nearly so in a larger supercell, of 160 atoms whose images lie 16.1 Å apart, and corrected them likewise. That changed their energies by +0.25 eV at +5, +0.16 eV at +4, +0.09 eV at +3, +0.04 eV at +2, −0.04 eV at +1, −0.04 eV at 0, 0.00 eV at −1, +0.03 eV at −2 and +0.07 eV at −3. The results include those changes, while the structures and the relaxation that follows a capture are the first cell's. Any other charge takes the change of the nearest one that was repeated. Counting from the valence-band top, the first cell alone gave (+5/+4) at 2.54 eV; (+4/+3) at 3.28 eV; (+3/+2) at 3.38 eV; (+2/0) at 3.99 eV; (0/−1) at 4.13 eV; (−1/−2) at 4.50 eV; (−2/−3) at 4.71 eV. A still larger cell might move the formation energy by up to as much again, either way.", "The level (+2/0) takes more than one electron at once (negative U), and there the charge +1 lies 0.12 eV higher.", "At a charge of −3, it has 4 La at 2.45 to 2.72 Å, where O had 4 La at 2.42 to 2.50 Å, and lies 0.4 Å off the site. At a charge of −2, with one unpaired electron and 65% of the atoms' spin on one B and one La, it has 4 La at 2.43 to 2.84 Å, where O had 4 La at 2.42 to 2.50 Å, and lies 0.4 Å off the site. At a charge of −1, it has 1 O at 1.55 Å and 1 La at 2.60 Å, where O had 4 La at 2.42 to 2.50 Å (of which 3 La are now 2.88 to 4.47 Å away), and lies 1.9 Å off the site. At a charge of 0, with one unpaired electron and 39% of the atoms' spin on one B, it has 1 O at 1.44 Å, where O had 4 La at 2.42 to 2.50 Å (of which 4 La are now 2.68 to 4.49 Å away), and lies 1.9 Å off the site. At a charge of +2, with one unpaired electron and 55% of the atoms' spin on two La, it has 2 O at 1.40 Å, where O had 4 La at 2.42 to 2.50 Å (of which 4 La are now 2.79 to 5.12 Å away), and lies 2.5 Å off the site.", "At a charge of +5 the defect can capture an electron from the conduction-band bottom, which frees 2.47 eV. The atoms then move, by 2.8 amu^½ Å in mass-weighted distance, and give 0.78 eV to phonons, so the emission peaks at 1.69 eV. Of that relaxation, 0.36 eV is the correction for the cell's size, mostly for the ions' polarisation beyond it. The motion and its forces are only those within the cell. By the forces that set off that motion, the phonons' mean energy is 46 meV, and so the Huang–Rhys factor is 17. That makes the band 0.45 eV wide at half its height in the cold, and 0.53 eV at 300 K. The two states' parabolas cross 0.92 eV up, which is the classical barrier to capture without light. Any error in HSE06's gap passes into these energies. Stiff modes rule the phonons' mean energy, so the Huang–Rhys factor is a lower bound. In our tests of an earlier version of this method in GaN, emission peaks were 0.15 to 0.9 eV too low, or 4 to 26% of its gap.", "Much of the conduction-band bottom lies on La, whose 4f levels r²SCAN misplaces, so the defect's levels are less sure than usual. That near the conduction-band bottom, and at so high a charge, (−2/−3) may not lie in the gap at all, given the error of the correction for the cell's size. At a charge of +5 the correction for the cell's size is 2.4 eV. It takes the charge as a point, and hasn't been tested here at so high a charge, so what rests on that state is less sure than usual.", "O₂ is taken as no richer than at 1000 K and 1 bar, and all else is at 0 K. With the Fermi level less than 2.88 eV above the valence-band top its energy is below zero, so it would form until it had pushed the Fermi level back.", "The size correction reaches 2.4 eV in the first supercell, so the energy at a charge of +5 is less sure. The level (−2/−3) lies inside r²SCAN's own conduction band, and would leave the gap if it moved with that edge to HSE06's. The charges +3 and −2 are stable by 0.11 eV at most, which is within this method's error, so they may not all be stable. Its structure at a charge of +5, +4 and +3 isn't described here, and may differ by bonds that are broken or made. HSE06 often makes so wide a gap too narrow, by a few tenths of an eV or, in the widest, by over 2 eV, so levels may lie further from one edge or both than is given, and one just inside the true gap may be missed. The edges' error also passes into the formation energies of charged states, and of those with a shallow or localised carrier.", "The chemical potentials rest on energies at 0 K in r²SCAN, by our DFT code, of the elements, the host and any competing phases, each relaxed within its symmetry and searched for lower magnetic states in small cells. Those phases were picked from lists of known and predicted crystals by earlier calculations and learned potentials' estimates, so one may have been missed. Unmeasured cells that seem to be only the host with a little of the guest weren't counted.", "Between the charges +3 and +2 this B's Bader charge changes by only 0.02 e, so the carriers that make that difference probably lie mostly on the host's atoms.", "At a charge of +2 it has moved so far that it is really an interstitial beside a vacancy."], "on HSE06": ["Our DFT code then relaxed the perfect cell and eleven of the defect's structures in HSE06, on the same lattice. The perfect cell's atoms moved by up to 0.01 Å, which gained 0.01 eV, and the defect's structures were given the same moves beforehand. The valence-band top and the gap of 4.94 eV are HSE06's by our DFT code for the crystal's own cell, whose atoms were relaxed likewise, but on a k-mesh and with its symmetry kept. That widened the gap by 0.02 eV.", "At each structure's end our DFT code searched for a lower electronic state, with the net spin free. The atoms were held in that search, so it can miss a state that is lower only once they have moved. At a charge of +1 the state that counts is that search's, with opposed moments and no net spin, and lies 0.08 eV below the state with no net spin from which the search began, which is part of its gain on relaxing.", "At a charge of +1 the defect was also relaxed from the structure and spin that it has in DD-RSH-CAM, which gave no clearly lower state that it holds tightly.", "With r²SCAN, VASP also relaxed the states that are stable or nearly so in a larger supercell, of 160 atoms whose images lie 16.1 Å apart, and corrected them likewise. That changed their energies by +0.25 eV at +5, +0.16 eV at +4, +0.09 eV at +3, +0.04 eV at +2, −0.04 eV at +1, −0.04 eV at 0, 0.00 eV at −1, +0.03 eV at −2 and +0.07 eV at −3. HSE06 wasn't run in that cell, and its energies at those charges are given the same changes. Any other charge takes the change of the nearest one that was repeated.", "As the Fermi level rises through the gap, the defect's charge goes from +5 to +4, then +2, then +1, then 0, then −1, then −2, then −3. (+5/+4) lies 2.54 eV above the valence-band top and 2.40 eV below the conduction-band bottom. (+4/+2) lies 3.43 eV above the valence-band top and 1.52 eV below the conduction-band bottom. It takes more than one electron at once, but there the charge +3 lies 0.01 eV higher, so near that a negative U isn't shown. (+2/+1) lies 4.10 eV above the valence-band top and 0.84 eV below the conduction-band bottom. (+1/0) lies 4.12 eV above the valence-band top and 0.83 eV below the conduction-band bottom. (0/−1) lies 4.19 eV above the valence-band top and 0.75 eV below the conduction-band bottom. (−1/−2) lies 4.73 eV above the valence-band top and 0.21 eV below the conduction-band bottom. (−2/−3) lies 4.77 eV above the valence-band top and 0.18 eV below the conduction-band bottom.", "Counting from the valence-band top, the study from r²SCAN's energies, in HSE06's gap of 4.92 eV on r²SCAN's structure, has (+5/+4) at 2.45 eV; (+4/+3) at 3.21 eV; (+3/+2) at 3.33 eV; (+2/0) at 3.95 eV; (0/−1) at 4.16 eV; (−1/−2) at 4.54 eV; (−2/−3) at 4.75 eV.", "At a charge of −3, it has 4 La at 2.44 to 2.72 Å, where O had 4 La at 2.42 to 2.50 Å, and lies 0.4 Å off the site. At a charge of −2, with one unpaired electron and 41% of the atoms' spin on one B, it has 4 La at 2.43 to 2.84 Å, where O had 4 La at 2.42 to 2.50 Å, and lies 0.4 Å off the site. At a charge of −1, it has 1 O at 1.55 Å and 1 La at 2.60 Å, where O had 4 La at 2.42 to 2.50 Å (of which 3 La are now 2.88 to 4.49 Å away), and lies 1.9 Å off the site. At a charge of 0, with one unpaired electron and 33% of the atoms' spin on one B, it has 1 O at 1.44 Å, where O had 4 La at 2.42 to 2.50 Å (of which 4 La are now 2.67 to 4.51 Å away), and lies 1.9 Å off the site. At a charge of +1, it has 2 O at 1.39 Å, where O had 4 La at 2.42 to 2.50 Å (of which 4 La are now 2.79 to 5.21 Å away), and lies 2.5 Å off the site.", "The defect's own relaxation in HSE06 gained 0.03 eV at +5, 0.03 eV at +4, 0.03 eV at +3, 0.02 eV at +2, 0.10 eV at +1, 0.01 eV at 0, 0.02 eV at −1, 0.01 eV at −2 and 0.02 eV at −3.", "At a charge of +4 the defect can capture a hole from the valence-band top, which frees 2.54 eV. The atoms then move, by 2.8 amu^½ Å in mass-weighted distance, and give 0.72 eV to phonons, so the emission peaks at 1.83 eV. Of that relaxation, 0.28 eV is the correction for the cell's size, mostly for the ions' polarisation beyond it. The motion and its forces are only those within the cell. By the forces that set off that motion, the phonons' mean energy is 50 meV, and so the Huang–Rhys factor is 14. That makes the band 0.44 eV wide at half its height in the cold, and 0.52 eV at 300 K. The two states' parabolas cross 1.2 eV up, which is the classical barrier to capture without light. Any error in HSE06's gap passes into these energies. Stiff modes rule the phonons' mean energy, so the Huang–Rhys factor is a lower bound. This hybrid's light, as it's calculated here, wasn't checked against measurement.", "Much of the conduction-band bottom lies on La, whose 4f levels r²SCAN misplaces, so the defect's levels are less sure than usual. That near the conduction-band bottom, and at so high a charge, (−1/−2) and (−2/−3) may not lie in the gap at all, given the error of the correction for the cell's size. At a charge of +5 the correction for the cell's size is 2.3 eV. It takes the charge as a point, and hasn't been tested here at so high a charge, so what rests on that state is less sure than usual.", "The charges +1, 0 and −2 are stable by 0.04 eV at most, which is within this method's error, so they may not all be stable. HSE06 often makes so wide a gap too narrow, by a few tenths of an eV or, in the widest, by over 2 eV, so levels may lie further from one edge or both than is given, and one just inside the true gap may be missed.", "At a charge of +1 it has moved so far that it is really an interstitial beside a vacancy."], "on DD-RSH-CAM": ["Our DFT code then relaxed the perfect cell and eleven of the defect's structures in DD-RSH-CAM, on the same lattice. The perfect cell's atoms moved by up to 0.01 Å, which gained 0.02 eV, and the defect's structures were given the same moves beforehand. The valence-band top and the gap of 6.22 eV are DD-RSH-CAM's by our DFT code for the crystal's own cell, whose atoms were relaxed likewise, but on a k-mesh and with its symmetry kept. That widened the gap by 0.03 eV. DD-RSH-CAM's share of exact exchange falls from 100% at short range to 25% at long range, which is the inverse of the crystal's electronic permittivity, and is half way between at 0.4 Å.", "At each structure's end our DFT code searched for a lower electronic state, with the net spin free. The atoms were held in that search, so it can miss a state that is lower only once they have moved. For the states that count it found none more than 0.03 eV lower.", "At a charge of +1 the defect was also relaxed from the structure and spin that it has in HSE06, which gave the state that counts, whose gain on relaxing is from there.", "With r²SCAN, VASP also relaxed the states that are stable or nearly so in a larger supercell, of 160 atoms whose images lie 16.1 Å apart, and corrected them likewise. That changed their energies by +0.25 eV at +5, +0.16 eV at +4, +0.09 eV at +3, +0.04 eV at +2, −0.04 eV at +1, −0.04 eV at 0, 0.00 eV at −1, +0.03 eV at −2 and +0.07 eV at −3. DD-RSH-CAM wasn't run in that cell, and its energies at those charges are given the same changes. Any other charge takes the change of the nearest one that was repeated.", "As the Fermi level rises through the gap, the defect's charge goes from +5 to +4, then +2, then +1, then −1, then −2, then −3. (+5/+4) lies 3.38 eV above the valence-band top and 2.84 eV below the conduction-band bottom. (+4/+2) lies 4.47 eV above the valence-band top and 1.74 eV below the conduction-band bottom. It takes more than one electron at once (negative U), and there the charge +3 lies 0.17 eV higher. (+2/+1) lies 4.99 eV above the valence-band top and 1.23 eV below the conduction-band bottom. (+1/−1) lies 5.25 eV above the valence-band top and 0.97 eV below the conduction-band bottom. It takes more than one electron at once, but there the charge 0 lies 0.08 eV higher, so near that a negative U isn't shown. (−1/−2) lies 5.72 eV above the valence-band top and 0.50 eV below the conduction-band bottom. (−2/−3) lies 5.73 eV above the valence-band top and 0.49 eV below the conduction-band bottom.", "Counting from the valence-band top, the study from r²SCAN's energies, in HSE06's gap of 4.9 eV, has (+5/+4) at 2.45 eV; (+4/+3) at 3.21 eV; (+3/+2) at 3.33 eV; (+2/0) at 3.95 eV; (0/−1) at 4.16 eV; (−1/−2) at 4.54 eV; (−2/−3) at 4.75 eV. That puts (+5/+4) 2.47 eV, (+4/+3) 1.71 eV, (+3/+2) 1.59 eV, (+2/0) 0.98 eV, (0/−1) 0.76 eV, (−1/−2) 0.39 eV and (−2/−3) 0.17 eV below HSE06's conduction-band bottom.", "At a charge of −3, it has 4 La at 2.44 to 2.74 Å, where O had 4 La at 2.41 to 2.49 Å, and lies 0.4 Å off the site. At a charge of −2, with one unpaired electron and 42% of the atoms' spin on one B, it has 4 La at 2.45 to 2.85 Å, where O had 4 La at 2.41 to 2.49 Å, and lies 0.5 Å off the site. At a charge of −1, it has 1 O at 1.55 Å and 1 La at 2.61 Å, where O had 4 La at 2.41 to 2.49 Å (of which 3 La are now 2.88 to 4.49 Å away), and lies 1.9 Å off the site. At a charge of +1, it has 2 O at 1.38 Å, where O had 4 La at 2.41 to 2.49 Å (of which 4 La are now 2.80 to 5.23 Å away), and lies 2.5 Å off the site. At a charge of +2, with one unpaired electron and 52% of the atoms' spin on two La, it has 2 O at 1.39 Å, where O had 4 La at 2.41 to 2.49 Å (of which 4 La are now 2.80 to 5.14 Å away), and lies 2.5 Å off the site.", "The defect's own relaxation in DD-RSH-CAM gained 0.10 eV at +5, 0.09 eV at +4, 0.07 eV at +3, 0.05 eV at +2, 0.03 eV at +1, 0.02 eV at 0, 0.03 eV at −1, 0.01 eV at −2 and 0.02 eV at −3.", "At a charge of +4 the defect can capture a hole from the valence-band top, which frees 3.38 eV. The atoms then move, by 2.8 amu^½ Å in mass-weighted distance, and give 0.76 eV to phonons, so the emission peaks at 2.62 eV. Of that relaxation, 0.27 eV is the correction for the cell's size, mostly for the ions' polarisation beyond it. The motion and its forces are only those within the cell. By the forces that set off that motion, the phonons' mean energy is 51 meV, and so the Huang–Rhys factor is 15. That makes the band 0.46 eV wide at half its height in the cold, and 0.53 eV at 300 K. The two states' parabolas cross 2.3 eV up, which is the classical barrier to capture without light. Any error in DD-RSH-CAM's gap passes into these energies. Stiff modes rule the phonons' mean energy, so the Huang–Rhys factor is a lower bound. This hybrid's light, as it's calculated here, wasn't checked against measurement.", "Much of the conduction-band bottom lies on La, whose 4f levels r²SCAN misplaces, so the defect's levels are less sure than usual. At a charge of +5 the correction for the cell's size is 2.4 eV. It takes the charge as a point, and hasn't been tested here at so high a charge, so what rests on that state is less sure than usual.", "The charge −2 is stable by only 0.01 eV, which is within this method's error, so it may not be stable at all. In our tests on oxides of Zn, Cd or main-group metals, DD-RSH-CAM's gap was usually wider than the measured one, in nine of them by 0.7 eV on average. So this gap may be too wide, and levels may lie nearer one edge or both than is given.", "At a charge of +1 and +2 it has moved so far that it is really an interstitial beside a vacancy."]}, "run_times": ["HSE06 single point, with a search for lower states, in our DFT code (80 atoms): 20 s on one H100.", "HSE06 relaxation, with a search for lower states, in our DFT code, 12 runs (80 atoms): 680 to 5,392 s each on 8 vCPUs (AMD EPYC, Intel Xeon).", "HSE06 band edges of the host in our DFT code (40 atoms): 65 s on 16 vCPUs (Intel Xeon).", "HSE06 relaxation of the host's own cell in our DFT code (40 atoms): 213 s on 8 vCPUs (Intel Xeon).", "HSE06 band edges of the host in our DFT code (40 atoms): 107 s on 8 vCPUs (AMD EPYC).", "DD-RSH-CAM single point, with a search for lower states, in our DFT code, 2 runs (80 atoms): 294 to 868 s each on 8 vCPUs (AMD EPYC).", "DD-RSH-CAM relaxation, with a search for lower states, in our DFT code, 12 runs (80 atoms): 1,366 to 5,102 s each on 8 vCPUs (AMD EPYC, Intel Xeon).", "DD-RSH-CAM band edges of the host in our DFT code (40 atoms): 56 s on 16 vCPUs (AMD EPYC).", "DD-RSH-CAM relaxation of the host's own cell in our DFT code (40 atoms): 200 s on 8 vCPUs (AMD EPYC).", "DD-RSH-CAM band edges of the host in our DFT code (40 atoms): 292 s on 8 vCPUs (Intel Xeon).", "HSE06 single point, with a search for lower states, in our DFT code (80 atoms): 168 s on 8 vCPUs (AMD EPYC).", "HSE06 single point of a reference in our DFT code, 2 runs (2 to 12 atoms): 10 to 20 s each on 8 vCPUs (AMD EPYC).", "r²SCAN single point, with a search for lower states, in our DFT code, 9 runs (80 atoms): 73 to 582 s each on 8 vCPUs (AMD EPYC, Intel Xeon).", "r²SCAN single point of a reference in our DFT code, 2 runs (2 to 12 atoms): 4 to 9 s each on 8 vCPUs (AMD EPYC).", "G₀W₀ of the host in our DFT code (40 atoms): 53 s on 16 vCPUs (AMD EPYC).", "G₀W₀ of a doped supercell in our DFT code, 4 runs (80 atoms): 137 to 168 s each on 16 vCPUs (AMD EPYC)."]}